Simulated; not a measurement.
{"subject": "A step of wet etching: the Si–N bond of Si(CH₃)(OH)₂–NHSiH₃, attacked in water by water, helped by NH₃, with 3 further water molecules", "context": "The cluster is a free molecule that stands for one site of SiCN, with no lattice to hold it. The etchant is met in ammonia and the SC-1 clean. Clusters and etchants are crossed systematically, so this needn't be a workable etch, and one step's rate isn't a film's etch rate.", "cluster_smiles": "C[Si:1](O)(O)[NH:2][SiH3]", "etchant_smiles": "[OH2:3].N", "numbered_atoms": "1 is the centre, 2 leaves it, and 3 or an atom like it attacks. Protons on N, O, S and halogens are free to move, so the names are of the starting forms.", "total_charge": 0, "method": {"search": "A learned potential (OrbMol-v2), with a correction for the solvent that we fitted to DFT, searched at random for the complexes, intermediates and saddles, with protons passing directly or by way of the other molecules. It kept only paths on which the named etchant breaks the named bond, though a water may bind the centre too, and which leave the cluster's other bonds whole. So an attack by another of the molecules, on another bond or on a capping group may be faster. Most of that search ran on a quicker network that we taught to copy the potential, which then refined the lowest. All structures are closed shells, so no path by way of radicals, or of the solid's own electrons and holes, was searched.", "structures_and_vibrations": "B3LYP-D4 in PySCF, in a C-PCM continuum of water with SMD's radii (but at least 2 Å for metals), then converged the lowest candidates, followed each saddle downhill to both its ends by relaxations in short steps, and gave the vibrations, by differences of its forces. Its basis is def2-SVP on H to F, and def2-TZVP on heavier atoms without the main groups' f functions, with diffuse functions on N, chalcogens and halogens. Every structure, vibration and energy here is from DFT or beyond. ", "energies": "Final energies are single points by PySCF, in the def2-TZVPD basis with density fitting, in SMD's continuum of water at 25 °C, with SMD18's radii for Br and I and at least 2 Å for each metal. Elements past Kr have def2's scalar-relativistic core potentials, and there is no other relativity, no spin–orbit coupling and no counterpoise correction. The second continuum is C-PCM, with 1.2 times the van der Waals radii (1.32 Å for H, and at least 2.4 Å for metals) and no surface tensions. The values in a vacuum are on the same structures. There most ions with two or more negative charges don't bind their last electrons, which only the basis holds in. CCSD(T) is a composite estimate of its basis limit in a vacuum, with ωB97M-V's solvation energy added: Hartree–Fock in quadruple zeta, MP2's correlation extrapolated from triple and quadruple zeta (both by PySCF), and Psi4's DLPNO-CCSD(T) less its local MP2 in triple zeta, with its normal cut-offs, but for a tight one on pairs and looser ones on triples. The bases are jun-cc-pV(n+d)Z for H, B to F and Al to Cl, cc-pwCVnZ for the d block, and aug-cc-pwCVnZ less its highest diffuse shell for the heavier p block, with core potentials from Cu on. The d block's outer cores and the heavier p block's d shells are correlated, and other cores are frozen. On 14 small reactions of ours, the local approximation was 0.014 eV (0.6% of their mean size) from canonical CCSD(T) on average, and at most 0.04 eV (3%), and bound every complex a little too weakly.", "charges_and_bond_orders": "Charges, Wiberg's bond orders (both in intrinsic atomic orbitals) and frontier levels are ωB97M-V's in SMD. Atoms are numbered by their lines in that point's own structure, and angles are in degrees.", "free_energies": "A free energy adds to each method's energy the zero-point and thermal terms of a rigid rotor and harmonic oscillator, with Grimme's free-rotor entropy for soft modes, at 1 mol/L. Each state is the lowest arrangement that was found for it, with no symmetry number or entropy of conformers, so values are for one bond. Changes of conformer and of hydrogen bonds, the moves of protons away from an intermediate's centre or within the reactants' and products' complexes, and a metal's uptake of water are all taken to be fast.", "barriers_and_rates": "The barrier is the largest rise in free energy along the path, from the separate reactants, their complex, or any intermediate that is reached before that rise's top. B3LYP-D4, with estimated thermal terms, judges which minima off the path are so reached. But where such a minimum seemed deep enough to raise the barrier, and its way in lay within about 30 kJ/mol of that top, ωB97M-V at 25 °C settles it for all methods. Every method's barrier is along the path that is lowest by ωB97M-V, which needn't be its own lowest. Rates are Eyring's, with no tunnelling or recrossing. The continuum is that of pure water at 25 °C at every temperature, which is a rough stand-in for a hot or concentrated bath, and its own entropy is counted in the energy. Bringing molecules together costs a gas's entropy here, so a barrier from the separate reactants probably grows too fast with temperature, by roughly 15 kJ/mol in 100 K, and these rates give no reliable activation energy."}, "known_errors": "These calculations missed their check against measurements, in every method. On 31 measured rates of molecules in water, ωB97M-V's barriers are 13 kJ/mol (17%) off on average, which is over a hundredfold in rate. It orders 49 of 53 clearly different pairs of molecules' rates rightly, but its differences are about as far off as the measured ones are large. Against 19 etch rates of Si, Ge and their compounds, each taken as one site's barrier, it's 27 kJ/mol (30%) off, and orders only 16 of 21 clear pairs rightly, so it doesn't predict selectivities. Its 22 activation energies are 30 kJ/mol (51%) too low on average. No molecule tested an oxidation, fluoride's attack on Si, or any bond of Si or Ge but Si–O, and nothing tested HfO₂, ZrO₂, a low-k film or any III–V compound but AlN. For Si–N bonds, ωB97M-V's barriers are 38 kJ/mol (40%) too low on average against six etch rates of silicon nitride, and they wrongly make it faster than silica in dilute HF. Water's own path also runs in such a bath, so a barrier above water's doesn't mean that this etchant slows the step. In our own tests, three new searches in place of the one, with an earlier and less thorough way of following them up, moved 102 barriers by 4 kJ/mol (6%) on average, 13 of them by over 10, and by at most 26. Converging and vibrating the structures again in a triple-zeta basis on every atom moved 21 smaller cases' barriers by 1.2 kJ/mol (1.4%) on average, and by at most 4. The forces leave out the grid's response. Adding it, on a finer grid, moved 34 structures' free energies by 0.3 kJ/mol on average (0.4% of a typical barrier), and by at most 3.", "separate_reactants": {"about": "The zero of every level is the cluster alone at 1 mol/L, and the etchant together with its waters at 1 mol/L, each in the continuum.", "cluster": {"centre": "Si2", "centre's_charge": 1.8, "centre's_neighbours": [{"atoms": "Si2–N5", "group": "NH(Si), which leaves", "length_ang": 1.716, "bond_order": 0.78, "charge": -1.21, "hydrogen_bonds_accepted": 0}, {"atoms": "Si2–C1", "group": "CH₃", "length_ang": 1.847, "bond_order": 0.8, "charge": -0.94, "angle_from_the_leaving_atom": 115}, {"atoms": "Si2–O3", "group": "OH", "length_ang": 1.658, "bond_order": 0.73, "charge": -0.91, "hydrogen_bonds_accepted": 0, "angle_from_the_leaving_atom": 102}, {"atoms": "Si2–O4", "group": "OH", "length_ang": 1.66, "bond_order": 0.74, "charge": -0.91, "hydrogen_bonds_accepted": 0, "angle_from_the_leaving_atom": 112}], "highest_filled_eV": -9.726, "lowest_empty_eV": 0.77, "imaginary_modes_counted_as_real_per_cm": ["8i"]}, "etchant_with_its_waters": {"molecules": "NH₃ + 4 H₂O", "highest_filled_eV": -10.638, "imaginary_modes_counted_as_real_per_cm": ["34i"]}}, "mechanism": "associative: the centre takes a new group, and the bond breaks afterwards", "lowest_path_found": [{"point": "the reactants' complex", "molecules": "Si₂CH₈NO₂⁻ + NH₄⁺ + 4 H₂O", "free_energy_at_25_C_kJ_per_mol": {"ωB97M-V": 30.4, "PBE0-D3(BJ)": 19.9, "r²SCAN-D4": 15.7, "LC-ωPBE-D3(BJ)": 26.3, "ωB97M-V in C-PCM": 37.7}, "energy_without_thermal_terms_by_ωB97M-V_kJ_per_mol": -43.4, "centre": "Si2", "centre's_charge": 1.74, "centre's_neighbours": [{"atoms": "Si2–N5", "group": "NH(Si), which leaves", "length_ang": 1.765, "bond_order": 0.68, "charge": -1.19, "hydrogen_bonds_accepted": 1}, {"atoms": "Si2–C1", "group": "CH₃", "length_ang": 1.861, "bond_order": 0.78, "charge": -0.93, "angle_from_the_leaving_atom": 111}, {"atoms": "Si2–O3", "group": "O", "length_ang": 1.609, "bond_order": 0.9, "charge": -1.03, "hydrogen_bonds_accepted": 3, "angle_from_the_leaving_atom": 109}, {"atoms": "Si2–O4", "group": "OH", "length_ang": 1.665, "bond_order": 0.74, "charge": -0.94, "hydrogen_bonds_accepted": 0, "angle_from_the_leaving_atom": 106}]}, {"point": "saddle 1", "what": "Between the two ends of its descents, Si2–O11 forms and H31 moves from O11 to N8.", "unstable_mode_per_cm": "661i", "that_mode_mostly_changes": ["N8–H31", "O11–H31"], "free_energy_at_25_C_kJ_per_mol": {"ωB97M-V": 66.8, "PBE0-D3(BJ)": 64.4, "r²SCAN-D4": 56.9, "LC-ωPBE-D3(BJ)": 64.3, "ωB97M-V in C-PCM": 73.4}, "energy_without_thermal_terms_by_ωB97M-V_kJ_per_mol": 0.2, "centre": "Si2", "centre's_charge": 1.72, "centre's_neighbours": [{"atoms": "Si2–N5", "group": "NH(Si), which leaves", "length_ang": 1.738, "bond_order": 0.76, "charge": -1.18, "hydrogen_bonds_accepted": 0}, {"atoms": "Si2–C1", "group": "CH₃", "length_ang": 1.881, "bond_order": 0.78, "charge": -0.92, "angle_from_the_leaving_atom": 123}, {"atoms": "Si2–O3", "group": "OH", "length_ang": 1.767, "bond_order": 0.58, "charge": -0.91, "hydrogen_bonds_accepted": 1, "angle_from_the_leaving_atom": 91}, {"atoms": "Si2–O4", "group": "OH", "length_ang": 1.708, "bond_order": 0.65, "charge": -0.88, "hydrogen_bonds_accepted": 1, "angle_from_the_leaving_atom": 119}, {"atoms": "Si2–O11", "group": "OH₂", "length_ang": 1.982, "bond_order": 0.35, "charge": -0.77, "hydrogen_bonds_accepted": 0, "angle_from_the_leaving_atom": 85}], "other_changing_bonds": [{"atoms": "N8–H31", "length_ang": 1.331, "bond_order": 0.4}, {"atoms": "O11–H31", "length_ang": 1.176, "bond_order": 0.46}]}, {"point": "intermediate 1", "what": "an adduct", "molecules": "Si₂CH₁₀NO₃⁻ + NH₄⁺ + 3 H₂O", "free_energy_at_25_C_kJ_per_mol": {"ωB97M-V": 66.7, "PBE0-D3(BJ)": 64.4, "r²SCAN-D4": 58.8, "LC-ωPBE-D3(BJ)": 66.1, "ωB97M-V in C-PCM": 68.3}, "energy_without_thermal_terms_by_ωB97M-V_kJ_per_mol": -20.1, "centre": "Si2", "centre's_charge": 1.72, "centre's_neighbours": [{"atoms": "Si2–N5", "group": "NH(Si), which leaves", "length_ang": 1.772, "bond_order": 0.7, "charge": -1.16, "hydrogen_bonds_accepted": 1}, {"atoms": "Si2–C1", "group": "CH₃", "length_ang": 1.89, "bond_order": 0.76, "charge": -0.91, "angle_from_the_leaving_atom": 123}, {"atoms": "Si2–O3", "group": "OH", "length_ang": 1.72, "bond_order": 0.65, "charge": -0.89, "hydrogen_bonds_accepted": 1, "angle_from_the_leaving_atom": 122}, {"atoms": "Si2–O4", "group": "OH", "length_ang": 1.836, "bond_order": 0.49, "charge": -0.88, "hydrogen_bonds_accepted": 1, "angle_from_the_leaving_atom": 85}, {"atoms": "Si2–O11", "group": "OH", "length_ang": 1.803, "bond_order": 0.53, "charge": -0.9, "hydrogen_bonds_accepted": 1, "angle_from_the_leaving_atom": 88}]}, {"point": "saddle 2", "what": "Between the two ends of its descents, H25 moves from N8 to N5.", "unstable_mode_per_cm": "1068i", "that_mode_mostly_changes": ["N5–H25", "N8–H25"], "free_energy_at_25_C_kJ_per_mol": {"ωB97M-V": 80.7, "PBE0-D3(BJ)": 74.8, "r²SCAN-D4": 65.5, "LC-ωPBE-D3(BJ)": 77.5, "ωB97M-V in C-PCM": 85.2}, "energy_without_thermal_terms_by_ωB97M-V_kJ_per_mol": 7.4, "centre": "Si2", "centre's_charge": 1.73, "centre's_neighbours": [{"atoms": "Si2–N5", "group": "NH(Si), which leaves", "length_ang": 1.924, "bond_order": 0.49, "charge": -1.07, "hydrogen_bonds_accepted": 1}, {"atoms": "Si2–C1", "group": "CH₃", "length_ang": 1.884, "bond_order": 0.76, "charge": -0.92, "angle_from_the_leaving_atom": 96}, {"atoms": "Si2–O3", "group": "OH", "length_ang": 1.709, "bond_order": 0.65, "charge": -0.87, "hydrogen_bonds_accepted": 1, "angle_from_the_leaving_atom": 85}, {"atoms": "Si2–O4", "group": "OH", "length_ang": 1.699, "bond_order": 0.69, "charge": -0.92, "hydrogen_bonds_accepted": 0, "angle_from_the_leaving_atom": 87}, {"atoms": "Si2–O7", "group": "OH", "length_ang": 1.818, "bond_order": 0.53, "charge": -0.9, "hydrogen_bonds_accepted": 1, "angle_from_the_leaving_atom": 169}], "other_changing_bonds": [{"atoms": "N5–H25", "length_ang": 1.349, "bond_order": 0.39}, {"atoms": "N8–H25", "length_ang": 1.263, "bond_order": 0.47}]}, {"point": "intermediate 2", "what": "an adduct", "molecules": "Si₂CH₁₁NO₃ + NH₃ + 3 H₂O", "free_energy_at_25_C_kJ_per_mol": {"ωB97M-V": 41.6, "PBE0-D3(BJ)": 44.7, "r²SCAN-D4": 36.9, "LC-ωPBE-D3(BJ)": 43.8, "ωB97M-V in C-PCM": 47.6}, "energy_without_thermal_terms_by_ωB97M-V_kJ_per_mol": -36.5, "centre": "Si2", "centre's_charge": 1.75, "centre's_neighbours": [{"atoms": "Si2–N5", "group": "NH₂(Si), which leaves", "length_ang": 2.189, "bond_order": 0.3, "charge": -0.95, "hydrogen_bonds_accepted": 0}, {"atoms": "Si2–C1", "group": "CH₃", "length_ang": 1.87, "bond_order": 0.79, "charge": -0.92, "angle_from_the_leaving_atom": 89}, {"atoms": "Si2–O3", "group": "OH", "length_ang": 1.689, "bond_order": 0.68, "charge": -0.87, "hydrogen_bonds_accepted": 1, "angle_from_the_leaving_atom": 80}, {"atoms": "Si2–O4", "group": "OH", "length_ang": 1.664, "bond_order": 0.74, "charge": -0.93, "hydrogen_bonds_accepted": 1, "angle_from_the_leaving_atom": 83}, {"atoms": "Si2–O7", "group": "OH", "length_ang": 1.749, "bond_order": 0.6, "charge": -0.9, "hydrogen_bonds_accepted": 1, "angle_from_the_leaving_atom": 170}]}, {"point": "saddle 3", "what": "Between the two ends of its descents, Si2–N5 breaks.", "unstable_mode_per_cm": "105i", "that_mode_mostly_changes": ["Si2–N5"], "free_energy_at_25_C_kJ_per_mol": {"ωB97M-V": 39.8, "PBE0-D3(BJ)": 43.5, "r²SCAN-D4": 35.5, "LC-ωPBE-D3(BJ)": 43.4, "ωB97M-V in C-PCM": 45.4}, "energy_without_thermal_terms_by_ωB97M-V_kJ_per_mol": -35.0, "note": "By ωB97M-V, with the thermal terms, it lies under a neighbouring minimum, and so is no barrier from that side.", "centre": "Si2", "centre's_charge": 1.77, "centre's_neighbours": [{"atoms": "Si2–N5", "group": "NH₂(Si), which leaves", "length_ang": 2.346, "bond_order": 0.23, "charge": -0.96, "hydrogen_bonds_accepted": 0}, {"atoms": "Si2–C1", "group": "CH₃", "length_ang": 1.864, "bond_order": 0.8, "charge": -0.92, "angle_from_the_leaving_atom": 87}, {"atoms": "Si2–O3", "group": "OH", "length_ang": 1.681, "bond_order": 0.69, "charge": -0.87, "hydrogen_bonds_accepted": 1, "angle_from_the_leaving_atom": 78}, {"atoms": "Si2–O4", "group": "OH", "length_ang": 1.656, "bond_order": 0.75, "charge": -0.93, "hydrogen_bonds_accepted": 1, "angle_from_the_leaving_atom": 81}, {"atoms": "Si2–O7", "group": "OH", "length_ang": 1.73, "bond_order": 0.62, "charge": -0.9, "hydrogen_bonds_accepted": 1, "angle_from_the_leaving_atom": 171}]}, {"point": "the products' complex", "molecules": "SiCH₆O₃ + SiH₅N + NH₃ + 3 H₂O", "free_energy_at_25_C_kJ_per_mol": {"ωB97M-V": -12.5, "PBE0-D3(BJ)": -19.3, "r²SCAN-D4": -24.6, "LC-ωPBE-D3(BJ)": -12.9, "ωB97M-V in C-PCM": -13.8}, "energy_without_thermal_terms_by_ωB97M-V_kJ_per_mol": -79.7, "centre": "Si2", "centre's_charge": 1.82, "centre's_neighbours": [{"atoms": "Si2–N5", "group": "NH₂(Si), which leaves", "length_ang": 3.785, "bond_order": 0, "charge": -1.0, "hydrogen_bonds_accepted": 1}, {"atoms": "Si2–C1", "group": "CH₃", "length_ang": 1.848, "bond_order": 0.8, "charge": -0.94}, {"atoms": "Si2–O3", "group": "OH", "length_ang": 1.644, "bond_order": 0.78, "charge": -0.94, "hydrogen_bonds_accepted": 0}, {"atoms": "Si2–O4", "group": "OH", "length_ang": 1.657, "bond_order": 0.72, "charge": -0.91, "hydrogen_bonds_accepted": 1}, {"atoms": "Si2–O7", "group": "OH", "length_ang": 1.644, "bond_order": 0.75, "charge": -0.92, "hydrogen_bonds_accepted": 1}]}], "barrier": {"at_25_C_kJ_per_mol": {"ωB97M-V": 80.7, "PBE0-D3(BJ)": 74.8, "r²SCAN-D4": 65.5, "LC-ωPBE-D3(BJ)": 77.5, "ωB97M-V in C-PCM": 85.2}, "range_over_the_methods_kJ_per_mol": 19.7, "that_range_as_percent_of_ωB97M-V's_barrier": 24, "by_ωB97M-V_it_runs": "from the separate reactants to saddle 2", "its_parts_by_ωB97M-V_kJ_per_mol": {"energy_in_a_vacuum": -18.8, "the_continuum": 26.2, "zero_point_energy": 9.9, "thermal_enthalpy": -5.9, "minus_T_times_entropy": 69.3}, "the_same_rise_by_the_structures'_B3LYP-D4_kJ_per_mol": 89.1}, "rates": [{"celsius": 25, "barrier_by_ωB97M-V_kJ_per_mol": 80.7, "log10_of_the_rate_per_second_with_1_mol_per_L_of_etchant": {"ωB97M-V": -1.3, "PBE0-D3(BJ)": -0.3, "r²SCAN-D4": 1.3, "LC-ωPBE-D3(BJ)": -0.8, "ωB97M-V in C-PCM": -2.1}, "log10_of_the_dilute_rate_constant_from_the_separate_reactants_by_ωB97M-V_L_per_mol_s": -1.3}, {"celsius": 80, "barrier_by_ωB97M-V_kJ_per_mol": 93.5, "log10_of_the_rate_per_second_with_1_mol_per_L_of_etchant": {"ωB97M-V": -1.0, "PBE0-D3(BJ)": -0.1, "r²SCAN-D4": 1.3, "LC-ωPBE-D3(BJ)": -0.5, "ωB97M-V in C-PCM": -1.6}}], "another_path": {"mechanism": "associative: the centre takes a new group, and the bond breaks afterwards", "points": ["the reactants' complex", {"point": "saddle 4", "what": "Between the two ends of its descents, Si2–O7 forms.", "unstable_mode_per_cm": "118i", "that_mode_mostly_changes": ["Si2–O7"], "free_energy_at_25_C_kJ_per_mol": {"ωB97M-V": 86.4, "PBE0-D3(BJ)": 87.4, "r²SCAN-D4": 79.8, "LC-ωPBE-D3(BJ)": 86.0, "ωB97M-V in C-PCM": 95.2}, "energy_without_thermal_terms_by_ωB97M-V_kJ_per_mol": 16.3, "centre": "Si2", "centre's_charge": 1.73, "centre's_neighbours": [{"atoms": "Si2–N5", "group": "NH₂(Si), which leaves", "length_ang": 1.963, "bond_order": 0.44, "charge": -0.93, "hydrogen_bonds_accepted": 0}, {"atoms": "Si2–C1", "group": "CH₃", "length_ang": 1.863, "bond_order": 0.8, "charge": -0.92, "angle_from_the_leaving_atom": 97}, {"atoms": "Si2–O3", "group": "O", "length_ang": 1.596, "bond_order": 0.94, "charge": -1.03, "hydrogen_bonds_accepted": 3, "angle_from_the_leaving_atom": 98}, {"atoms": "Si2–O4", "group": "OH", "length_ang": 1.668, "bond_order": 0.71, "charge": -0.91, "hydrogen_bonds_accepted": 0, "angle_from_the_leaving_atom": 89}, {"atoms": "Si2–O7", "group": "OH₂", "length_ang": 2.271, "bond_order": 0.23, "charge": -0.76, "hydrogen_bonds_accepted": 0, "angle_from_the_leaving_atom": 170}]}, {"point": "intermediate 3", "what": "an adduct", "molecules": "Si₂CH₁₁NO₃ + NH₃ + 3 H₂O", "free_energy_at_25_C_kJ_per_mol": {"ωB97M-V": 80.5, "PBE0-D3(BJ)": 79.2, "r²SCAN-D4": 70.0, "LC-ωPBE-D3(BJ)": 77.9, "ωB97M-V in C-PCM": 88.0}, "energy_without_thermal_terms_by_ωB97M-V_kJ_per_mol": 14.3, "centre": "Si2", "centre's_charge": 1.72, "centre's_neighbours": [{"atoms": "Si2–N5", "group": "NH₂(Si), which leaves", "length_ang": 2.041, "bond_order": 0.38, "charge": -0.93, "hydrogen_bonds_accepted": 0}, {"atoms": "Si2–C1", "group": "CH₃", "length_ang": 1.871, "bond_order": 0.78, "charge": -0.92, "angle_from_the_leaving_atom": 92}, {"atoms": "Si2–O3", "group": "O", "length_ang": 1.606, "bond_order": 0.9, "charge": -1.03, "hydrogen_bonds_accepted": 3, "angle_from_the_leaving_atom": 94}, {"atoms": "Si2–O4", "group": "OH", "length_ang": 1.679, "bond_order": 0.7, "charge": -0.91, "hydrogen_bonds_accepted": 0, "angle_from_the_leaving_atom": 85}, {"atoms": "Si2–O7", "group": "OH₂", "length_ang": 2.001, "bond_order": 0.35, "charge": -0.74, "hydrogen_bonds_accepted": 0, "angle_from_the_leaving_atom": 172}]}, {"point": "saddle 5", "what": "Between the two ends of its descents, Si2–N5 breaks and H21 moves from O7 to N8.", "unstable_mode_per_cm": "551i", "that_mode_mostly_changes": ["N8–H21", "O7–H21"], "free_energy_at_25_C_kJ_per_mol": {"ωB97M-V": 76.4, "PBE0-D3(BJ)": 71.9, "r²SCAN-D4": 60.7, "LC-ωPBE-D3(BJ)": 71.4, "ωB97M-V in C-PCM": 85.8}, "energy_without_thermal_terms_by_ωB97M-V_kJ_per_mol": 15.2, "note": "By ωB97M-V, with the thermal terms, it lies under a neighbouring minimum, and so is no barrier from that side.", "centre": "Si2", "centre's_charge": 1.73, "centre's_neighbours": [{"atoms": "Si2–N5", "group": "NH₂(Si), which leaves", "length_ang": 2.127, "bond_order": 0.33, "charge": -0.94, "hydrogen_bonds_accepted": 0}, {"atoms": "Si2–C1", "group": "CH₃", "length_ang": 1.875, "bond_order": 0.77, "charge": -0.92, "angle_from_the_leaving_atom": 89}, {"atoms": "Si2–O3", "group": "O", "length_ang": 1.611, "bond_order": 0.89, "charge": -1.03, "hydrogen_bonds_accepted": 3, "angle_from_the_leaving_atom": 91}, {"atoms": "Si2–O4", "group": "OH", "length_ang": 1.685, "bond_order": 0.69, "charge": -0.91, "hydrogen_bonds_accepted": 0, "angle_from_the_leaving_atom": 83}, {"atoms": "Si2–O7", "group": "OH₂", "length_ang": 1.89, "bond_order": 0.43, "charge": -0.77, "hydrogen_bonds_accepted": 0, "angle_from_the_leaving_atom": 171}], "other_changing_bonds": [{"atoms": "O7–H21", "length_ang": 1.154, "bond_order": 0.48}, {"atoms": "N8–H21", "length_ang": 1.361, "bond_order": 0.38}]}, "the products' complex"], "barrier_at_25_C_kJ_per_mol": {"ωB97M-V": 86.4, "PBE0-D3(BJ)": 87.4, "r²SCAN-D4": 79.8, "LC-ωPBE-D3(BJ)": 86.0, "ωB97M-V in C-PCM": 95.2}}, "net_reaction": {"about": "That bond's reaction with the neutral reagent, between separate molecules in the continuum with no explicit water, each at 1 mol/L but for water, which is pure. Against eight measured equilibria, ωB97M-V's net reactions are 28 kJ/mol (109%) too favourable for the four in which HF replaces a borate's OH, and 6 (47%) off on average for the rest.", "smiles": "C[Si](O)(O)N[SiH3] + O >> C[Si](O)(O)O + N[SiH3]", "free_energy_at_25_C_kJ_per_mol": {"ωB97M-V": -37.6, "PBE0-D3(BJ)": -35.1, "r²SCAN-D4": -40.4, "LC-ωPBE-D3(BJ)": -33.7, "CCSD(T)": -36.2, "ωB97M-V in C-PCM": -41.1}, "energy_without_thermal_terms_by_ωB97M-V_kJ_per_mol": -25.1}, "other_saddles_or_held_points": {"about": "These are the structures' own B3LYP-D4 energies, with no thermal terms, above the reactants' complex. None is on the paths above.", "list": [{"between": ["the products' complex", "intermediate 1"], "is_a_saddle": true, "energy_kJ_per_mol": 81.6, "changing_bonds_ang": ["Si–N 1.97", "N–H 1.36", "N–H 1.25"]}, {"between": ["the reactants' complex", "the products' complex"], "is_a_saddle": true, "energy_kJ_per_mol": 82.8, "changing_bonds_ang": ["Si–N 2.11", "Si–O 1.90", "O–H 1.18", "N–H 1.33"]}]}, "starts_in_the_search": 10376, "series": ["Si(OH)₂R–NHSiH₃, in which what changes is the group R on the centre", "Si(CH₃)(OH)₂–NHSiH₃ with each etchant"], "structures_ang": {"the separate cluster": ["C -0.008 -0.549 2.143", "Si 0.574 -0.243 0.418", "O 1.085 1.316 0.178", "O 1.817 -1.319 0.195", "N -0.629 -0.401 -0.797", "Si -1.190 0.758 -1.954", "H 0.818 -0.447 2.865", "H -0.801 0.164 2.418", "H -0.417 -1.569 2.237", "H 1.729 1.692 0.794", "H 2.208 -1.370 -0.691", "H -1.064 -1.321 -0.870", "H -2.268 0.112 -2.743", "H -0.120 1.199 -2.888", "H -1.734 1.979 -1.305"], "the reactants' complex": ["C 0.507 -0.692 2.833", "Si 0.090 0.098 1.200", "O 0.786 -0.644 -0.046", "O 0.558 1.689 1.348", "N -1.658 0.129 0.953", "Si -2.689 -1.240 0.676", "O -1.695 1.444 -1.679", "N 2.469 0.898 -1.404", "O 1.567 -3.162 0.232", "O -0.315 -0.833 -2.444", "O 0.485 2.960 -1.146", "H 1.594 -0.688 3.015", "H 0.015 -0.167 3.669", "H 0.165 -1.741 2.848", "H 1.935 1.783 -1.485", "H 0.522 2.243 0.536", "H -2.110 0.846 1.529", "H -2.003 -2.173 -0.248", "H -3.969 -0.795 0.068", "H -3.026 -1.989 1.919", "H -1.272 0.677 -2.135", "H -1.792 1.099 -0.760", "H 2.663 0.522 -2.337", "H 0.065 -0.822 -1.514", "H 3.357 1.074 -0.924", "H 1.534 -3.347 1.181", "H 0.359 3.907 -1.302", "H 1.271 -2.207 0.151", "H -0.913 -1.594 -2.465", "H 1.857 0.212 -0.836", "H -0.357 2.513 -1.433"], "saddle 1": ["C -2.151 -1.461 1.462", "Si -1.110 -0.540 0.195", "O -2.083 -0.901 -1.235", "O 0.272 -1.359 -0.383", "N -1.243 1.169 -0.090", "Si -0.400 2.482 0.635", "O -1.008 -0.125 -3.649", "N 2.200 -1.357 2.133", "O 1.236 1.477 -3.050", "O 2.445 0.198 -0.925", "O 0.124 -0.035 1.661", "H -1.558 -2.266 1.928", "H -3.058 -1.910 1.029", "H -2.466 -0.784 2.274", "H -2.453 -1.794 -1.256", "H 0.108 -1.759 -1.250", "H -1.865 1.425 -0.855", "H -0.678 2.665 2.085", "H -0.881 3.715 -0.053", "H 1.077 2.453 0.469", "H -1.397 -0.407 -2.786", "H -0.239 0.437 -3.411", "H 2.577 -1.170 3.066", "H 2.034 -2.364 2.061", "H 2.924 -1.116 1.451", "H 0.952 2.346 -2.731", "H 1.697 1.062 -2.279", "H 1.681 -0.378 -0.670", "H 2.492 0.862 -0.220", "H -0.318 0.104 2.512", "H 1.089 -0.668 1.884"], "intermediate 1": ["C 1.462 -2.547 0.879", "Si 0.585 -0.924 0.473", "O 1.084 0.443 1.391", "O 1.766 -0.468 -0.857", "N -0.657 -0.801 -0.785", "Si -0.346 -1.265 -2.425", "O -2.938 0.245 1.967", "N -1.006 2.296 1.575", "O -0.905 2.081 -1.239", "O 1.848 2.068 -1.666", "O -0.735 -1.201 1.669", "H 2.507 -2.596 0.532", "H 0.917 -3.379 0.400", "H 1.453 -2.745 1.963", "H 1.835 0.894 0.979", "H 2.636 -0.878 -0.769", "H -1.601 -1.023 -0.468", "H -1.673 -1.600 -3.023", "H 0.230 -0.187 -3.266", "H 0.506 -2.474 -2.577", "H -3.498 0.125 1.186", "H -2.143 -0.348 1.816", "H -0.161 1.696 1.714", "H -1.843 1.731 1.827", "H -1.047 2.496 0.553", "H -0.924 1.105 -1.083", "H 0.044 2.235 -1.458", "H 1.864 1.101 -1.401", "H 2.096 2.079 -2.602", "H -0.400 -1.316 2.569", "H -0.956 3.157 2.127"], "saddle 2": ["C -1.999 -2.335 0.418", "Si -0.580 -1.101 0.305", "O -0.689 0.384 1.144", "O 0.705 -1.538 -0.718", "N -1.288 -0.117 -1.189", "Si -2.664 0.937 -0.954", "O 0.290 -1.739 1.768", "N 0.742 1.223 -2.142", "O 0.624 2.803 0.767", "O 2.860 1.260 0.003", "O 2.715 -0.628 1.971", "H -2.750 -1.970 1.139", "H -1.656 -3.318 0.779", "H -2.514 -2.482 -0.544", "H -0.454 0.289 2.078", "H 1.395 -2.040 -0.262", "H -1.473 -0.776 -1.951", "H -3.585 0.478 0.115", "H -3.441 1.003 -2.221", "H -2.206 2.308 -0.627", "H 1.812 -1.059 1.941", "H 0.512 2.202 -2.330", "H 1.528 1.197 -1.477", "H 1.046 0.795 -3.020", "H -0.251 0.596 -1.676", "H 1.497 2.430 0.521", "H 0.067 1.996 0.843", "H 2.845 0.575 0.721", "H 3.777 1.565 -0.049", "H 0.355 -2.704 1.794", "H 2.780 -0.233 2.853"], "intermediate 2": ["C -1.688 -2.058 0.343", "Si -0.493 -0.623 0.260", "O -0.531 0.584 1.442", "O 0.201 -0.291 -1.216", "N -2.101 0.634 -0.530", "Si -3.369 1.149 0.606", "O 0.884 -1.381 1.029", "N 2.434 -1.647 -1.926", "O 1.993 1.892 -0.993", "O 3.105 0.217 0.968", "O 0.129 3.210 0.662", "H -2.089 -2.153 1.365", "H -1.150 -2.995 0.119", "H -2.538 -1.981 -0.350", "H 0.094 0.420 2.164", "H 1.030 -0.828 -1.449", "H -2.479 0.125 -1.334", "H -3.613 0.066 1.582", "H -4.625 1.417 -0.137", "H -2.922 2.384 1.280", "H 1.121 -2.255 0.686", "H 2.343 -2.666 -1.905", "H 2.741 -1.401 -2.870", "H 3.202 -1.408 -1.295", "H -1.615 1.446 -0.927", "H 2.494 1.412 -0.295", "H 1.294 1.242 -1.223", "H 2.321 -0.387 1.037", "H 3.198 0.610 1.848", "H 0.838 2.911 0.050", "H -0.208 2.358 1.011"], "saddle 3": ["C -1.682 -2.056 0.306", "Si -0.438 -0.669 0.289", "O -0.529 0.542 1.452", "O 0.231 -0.276 -1.174", "N -2.154 0.685 -0.561", "Si -3.418 1.175 0.568", "O 0.910 -1.434 1.059", "N 2.430 -1.613 -1.972", "O 2.018 1.905 -0.912", "O 3.153 0.166 0.984", "O 0.102 3.185 0.706", "H -2.169 -2.114 1.292", "H -1.161 -3.014 0.143", "H -2.467 -1.961 -0.457", "H 0.078 0.394 2.193", "H 1.056 -0.810 -1.445", "H -2.503 0.168 -1.371", "H -3.708 0.056 1.492", "H -4.672 1.521 -0.151", "H -2.948 2.360 1.315", "H 1.143 -2.314 0.729", "H 2.792 -2.245 -1.254", "H 2.291 -2.175 -2.815", "H 3.180 -0.950 -2.182", "H -1.638 1.486 -0.935", "H 2.528 1.410 -0.231", "H 1.322 1.257 -1.154", "H 2.371 -0.437 1.064", "H 3.281 0.530 1.873", "H 0.835 2.903 0.115", "H -0.233 2.324 1.034"], "the products' complex": ["C -0.033 -0.124 -2.711", "Si -0.058 0.738 -1.077", "O -0.491 2.306 -1.315", "O 1.436 0.776 -0.361", "N 2.322 -1.600 0.710", "Si 1.084 -2.835 0.762", "O -1.083 -0.003 -0.027", "N -2.555 -2.062 -0.797", "O 2.043 2.793 1.388", "O -0.599 3.628 1.079", "O -1.929 1.415 2.133", "H 0.641 0.388 -3.416", "H -1.041 -0.155 -3.157", "H 0.319 -1.161 -2.592", "H -0.571 2.868 -0.500", "H 1.758 -0.088 0.042", "H 3.114 -1.809 0.096", "H 0.068 -2.410 1.750", "H 0.491 -2.941 -0.590", "H 1.597 -4.176 1.154", "H -1.667 -0.795 -0.336", "H 2.704 -1.336 1.622", "H -2.669 -2.742 -0.041", "H -3.494 -1.810 -1.114", "H -2.104 -2.557 -1.571", "H 2.703 3.372 0.978", "H 1.894 2.067 0.734", "H 0.349 3.453 1.284", "H -1.088 2.922 1.563", "H -1.506 1.046 2.923", "H -1.636 0.831 1.387"], "saddle 4": ["C -0.519 -1.572 -1.354", "Si -0.064 -0.001 -0.462", "O 0.999 -0.041 0.728", "O -1.046 1.330 -0.678", "N 1.124 0.713 -1.852", "Si 1.626 2.446 -1.685", "O -1.661 -0.527 1.065", "N -3.710 -2.036 0.139", "O 3.564 0.334 0.213", "O 0.936 1.947 2.521", "O 0.371 -1.683 2.682", "H -1.455 -1.439 -1.920", "H 0.267 -1.868 -2.065", "H -0.667 -2.398 -0.644", "H 1.955 0.109 -1.874", "H -1.785 1.374 -0.054", "H 0.676 0.580 -2.769", "H 1.662 2.807 -0.259", "H 2.962 2.583 -2.302", "H 0.629 3.242 -2.427", "H -2.427 -1.108 0.735", "H -1.206 -1.032 1.769", "H -4.001 -1.708 -0.786", "H -4.547 -2.035 0.727", "H -3.434 -3.015 0.025", "H 3.828 1.110 0.728", "H 2.600 0.187 0.448", "H 0.950 1.225 1.831", "H 1.153 2.752 2.030", "H 0.507 -1.214 3.519", "H 0.717 -1.062 1.971"], "intermediate 3": ["C -0.444 -1.650 -1.325", "Si -0.105 -0.055 -0.407", "O 1.049 0.010 0.708", "O -1.062 1.276 -0.770", "N 1.110 0.640 -1.892", "Si 1.547 2.381 -1.818", "O -1.470 -0.506 0.985", "N -3.640 -1.747 0.176", "O 3.585 0.373 0.141", "O 0.909 2.014 2.466", "O 0.458 -1.629 2.664", "H -1.347 -1.546 -1.948", "H 0.389 -1.932 -1.988", "H -0.617 -2.479 -0.623", "H 1.953 0.056 -1.869", "H -1.797 1.422 -0.159", "H 0.661 0.434 -2.793", "H 1.580 2.829 -0.416", "H 2.880 2.554 -2.440", "H 0.532 3.119 -2.598", "H -2.332 -1.013 0.683", "H -1.051 -1.015 1.715", "H -3.908 -1.423 -0.757", "H -4.450 -1.602 0.784", "H -3.498 -2.758 0.107", "H 3.837 1.199 0.577", "H 2.617 0.237 0.383", "H 0.942 1.269 1.799", "H 0.291 1.705 3.144", "H 0.561 -1.163 3.507", "H 0.823 -1.001 1.965"], "saddle 5": ["C -0.440 -1.653 -1.380", "Si -0.191 -0.124 -0.324", "O 0.997 -0.074 0.762", "O -1.113 1.235 -0.701", "N 1.090 0.674 -1.823", "Si 1.495 2.404 -1.667", "O -1.507 -0.622 0.939", "N -3.586 -1.792 0.143", "O 3.523 0.312 0.209", "O 0.930 1.910 2.542", "O 0.417 -1.685 2.741", "H -1.296 -1.507 -2.061", "H 0.439 -1.891 -1.997", "H -0.663 -2.529 -0.752", "H 1.933 0.092 -1.802", "H -1.865 1.369 -0.106", "H 0.650 0.493 -2.731", "H 1.502 2.804 -0.248", "H 2.836 2.647 -2.253", "H 0.484 3.168 -2.427", "H -2.459 -1.170 0.587", "H -1.111 -1.117 1.687", "H -3.864 -1.437 -0.777", "H -4.378 -1.656 0.776", "H -3.439 -2.800 0.047", "H 3.770 1.115 0.689", "H 2.551 0.163 0.436", "H 0.943 1.186 1.850", "H 1.142 2.716 2.050", "H 0.445 -1.173 3.563", "H 0.762 -1.059 2.028"]}, "run_times": ["search by a learned potential (OrbMol-v2) plus a model of solvation (31 atoms): 1,248 s on 32 vCPUs (Intel Xeon).", "convergence of saddles, with the descents to their ends, by B3LYP-D4 in C-PCM water, in PySCF, 7 runs (31 atoms): 576 to 1,042 s each on 8 vCPUs (AMD EPYC, Intel Xeon).", "relaxation of the lowest candidates by B3LYP-D4 in C-PCM water, in PySCF, 6 runs (31 atoms): 104 to 710 s each on 8 vCPUs (AMD EPYC, Intel Xeon).", "vibrations by B3LYP-D4 in C-PCM water, in PySCF, 10 runs (31 atoms): 672 to 1,313 s each on 32 vCPUs (AMD EPYC, Intel Xeon).", "def2-TZVPD single points in PySCF, in four functionals in SMD water, and in ωB97M-V also in C-PCM and a vacuum, 17 runs (3 to 31 atoms): 18 to 1,630 s each on 4 vCPUs (AMD EPYC, Intel Xeon).", "search by a learned potential (OrbMol-v2) plus a model of solvation, 3 runs (11 to 16 atoms): 84 to 433 s each on 16 vCPUs (AMD EPYC).", "relaxation of the lowest candidates by B3LYP-D4 in C-PCM water, in PySCF, 5 runs (3 to 16 atoms): 17 to 168 s each on 4 vCPUs (AMD EPYC).", "vibrations by B3LYP-D4 in C-PCM water, in PySCF (15 atoms): 146 s on 16 vCPUs (Intel Xeon).", "vibrations by B3LYP-D4 in C-PCM water, in PySCF, 4 runs (3 to 16 atoms): 7 to 267 s each on 4 vCPUs (AMD EPYC).", "search by a learned potential (OrbMol-v2) plus a model of solvation, 2 runs (3 to 7 atoms): 10 to 22 s each on 4 vCPUs (AMD EPYC)."]}